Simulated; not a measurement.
{"formula": "ZrAl", "space_group": "Pbcm", "property": "electric field gradients and quadrupole couplings", "method": {"name": "r²SCAN", "program": "dft", "known_error": "In our tests on 74 crystals, 83 quadrupole couplings of various elements lay typically 10% from the measured ones, and within 25% four times in five, though small ones can be far off."}, "notes": ["The gradients are for atoms at rest. Vzz is the tensor's principal value of largest size. A coupling is the size of eQVzz/h, for the isotope's tabulated quadrupole moment Q (Stone, IAEA, INDC(NDS)-0833, 2021). A site's number counts its element's sites in the structure's order."], "caution": "Some of these results are doubtful; see the notes after them.", "values": {"sites": {"Zr1": {"Vzz_1e21_V_per_m2": -6.31, "asymmetry": 0.92, "isotope": "91Zr", "quadrupole_coupling_size_MHz": 26.9, "highest_NQR_line_MHz": 7.19}, "Zr2": {"Vzz_1e21_V_per_m2": 4.21, "asymmetry": 0.27, "isotope": "91Zr", "quadrupole_coupling_size_MHz": 17.9, "highest_NQR_line_MHz": 5.3}, "Zr3": {"Vzz_1e21_V_per_m2": 4.15, "asymmetry": 0.21, "isotope": "91Zr", "quadrupole_coupling_size_MHz": 17.7, "highest_NQR_line_MHz": 5.26}, "Al1": {"Vzz_1e21_V_per_m2": -1.49, "asymmetry": 0.54, "Vzz_axis": "at 64° to its shortest bond (to Al)", "isotope": "27Al", "quadrupole_coupling_size_MHz": 5.28, "highest_NQR_line_MHz": 1.51}, "Al2": {"Vzz_1e21_V_per_m2": -1.67, "asymmetry": 0.33, "Vzz_axis": "at 59° to its shortest bond (to Zr)", "isotope": "27Al", "quadrupole_coupling_size_MHz": 5.91, "highest_NQR_line_MHz": 1.74}, "Al3": {"Vzz_1e21_V_per_m2": -1.39, "asymmetry": 0.32, "Vzz_axis": "towards a neighbouring Zr", "isotope": "27Al", "quadrupole_coupling_size_MHz": 4.94, "highest_NQR_line_MHz": 1.45}}}, "structure": {"cell": {"a": 9.482, "b": 8.735, "c": 5.691}, "sites": [["Zr", "4c", 0.1145, 0.25, 0], ["Zr", "4d", 0.1898, 0.6357, 0.25], ["Zr", "4d", 0.3823, 0.0288, 0.25], ["Al", "4c", 0.5673, 0.25, 0], ["Al", "4d", 0.0864, 0.9511, 0.25], ["Al", "4d", 0.3543, 0.3709, 0.25]], "relaxed_in": "r²SCAN", "starting_structure": "a calculated one from the Alexandria database"}, "ground_state": {"method": "r²SCAN", "program": "dft", "energy_above_hull_meV_per_atom": 43, "magnetic_order": "none"}, "notes_on_the_results": {"notes": ["By Löwdin's projections, Al1's p orbital along the axis of Vzz holds 0.85 electrons, and the two across it 0.75 each on average; Al2's p orbital along the axis of Vzz holds 0.88 electrons, and the two across it 0.80 each on average; Al3's p orbital along the axis of Vzz holds 0.85 electrons, and the two across it 0.78 each on average. These counts move charge from anions to cations, so they compare only between sites with like neighbours, and to about 0.03 electron. In our tests an imbalance of under 0.2 electron followed the gradient poorly.", "At Zr1, Zr2 and Zr3, a coarser mesh of k-points may change the gradient by up to a quarter, or by 0.04 × 10²¹ V/m² where it is small.", "Where the asymmetry is near 1, Vzz's sign and axis say little.", "The remaining notes are on the crystal's structure and ground state.", "Another structure of this formula, one from the Materials Project in space group Cmcm, lies 20 meV per atom below the crystal."]}, "run_times": {"this_property": ["r²SCAN single point with electric field gradients, 2 runs (24 atoms): 20 s (180 k-points) and 33 s (400 k-points) on 16 vCPUs (Intel Xeon).", "r²SCAN single point (24 atoms, 180 k-points): 44 s on 16 vCPUs (Intel Xeon).", "Together these used 26 vCPU-minutes."]}}